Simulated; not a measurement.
{"material": "amorphous SiO₂/largely crystalline HfO₂ with an oxide layer of 50% Tc and 50% Y, at 3.6×10¹⁴ cations/cm²", "family": "thinner and thicker dipole layers between amorphous silica and largely crystalline hafnia", "design": {"dopant": "Tc", "codopant": "Y", "share": 50, "cations": 4}, "added_cations_1e14_per_cm2": {"Tc": 1.81, "Y": 1.81}, "method": "Learned potentials made this structure. NEP89 quenched the two films, and PET-MAD relaxed them, and then, with every mass set to 25 u, melted the middle of the stack at 5000 K, held it at 3200 K for 4.5 ps, cooled it to 1400 K in 9 ps and then to 100 K, and relaxed it. r²SCAN at 500 eV (PAW, Γ point, dipole correction) then relaxed it for up to 12 steps, towards 0.12 eV/Å. Atoms tagged 0 stayed where the potentials put them, and those tagged 2 moved as one body. The undoped stacks' and crystalline oxides' values were calculated beforehand in the DFT code, with the same PAW files. A threshold shift is the vacuum step of a blank, which is the same stack with a layer of HfO₂, less this stack's. In trials with Tc alone, at eight cations a cell, no chain of bonds joined the silica to the hafnia in 8 of 11 cells. The shift of such a cell is that of two separate faces with the oxide between them, and not of a bonded gate stack. The blank's layer has as many cations as this one. What HSE06 adds to the blank is taken from a blank with eight. No cell was tested for whether bonds still join the silica to the hafnia.", "check_against_measurements": "At this dose the method failed its check. With La, Al and Y, mean shifts from the blank were 0.165 V off, where predicting no shift gives 0.166, though the three came out in the measured order. From the stack with no layer, which wasn't the check's zero, they were 0.05 V off. The measured values were interpolated or scaled from other doses, and the other elements and quantities are unchecked at this one. No measured shift was compared for Tc. Measured with Y alone, in other stacks: −0.14 V for 0.1 nm of its oxide, and −0.22 V for 0.7 nm (Zheng et al., IEEE Transactions on Electron Devices, 2022).", "limits": "There is no silicon channel, gate metal or fixed charge, and the layer was put at the interface by hand. The potentials have no explicit long-range electrostatics. PET-MAD's energies favour large dipoles more than r²SCAN's do, so it probably exaggerates differences between layers. The slab's free faces can set its gap. The melt's height is fixed by an assumed volume for each oxide, which the added thickness mostly repeats.", "note": "This is one small glass. Its step scatters from glass to glass by 0.6 to 1.2 V, depending on the layer, so only the mean of many is a prediction. A state's shares are as the DFT code divides it among the atoms, and another division would give other shares.", "zero_of_the_shifts": "The blank only adds HfO₂ to HfO₂, which should shift nothing, yet its vacuum step lies 0.21 ± 0.05 V from that of the stack with no layer, for an unknown cause. So the zero of these shifts is unsure by about that much, and those from the blank were mostly more negative than the measured ones.", "threshold_shift_of_all_cells_V": {"mean": -0.266, "standard_error": 0.083, "cells": 114, "mean_from_the_stack_with_no_layer": -0.044}, "r2SCAN": {"vacuum_step_hafnia_less_silica_eV": -1.963, "slab_gap_eV": 0.824, "highest_filled_state_shares": {"O": 0.94, "Si": 0.03, "Hf": 0.0, "Tc": 0.0, "Y": 0.03}, "lowest_empty_state_shares": {"O": 0.5, "Si": 0.01, "Hf": 0.02, "Tc": 0.48, "Y": 0.0}, "threshold_shift_V": 1.304, "largest_force_left_eV_per_angstrom": 0.093, "dopants": {"Tc": {"effective_coordination_number": 4.06, "oxygen_bond_angstrom": 1.737, "share_of_its_oxygens_on_Si": 0.22, "share_of_its_oxygens_on_Hf": 0.44}, "Y": {"effective_coordination_number": 4.9, "oxygen_bond_angstrom": 2.246, "share_of_its_oxygens_on_Si": 0.89, "share_of_its_oxygens_on_Hf": 0.22}}, "Si_O_Si_bridges": 41, "oxygens_on_one_Si": 14, "O_O_bonds": 0}, "structure_from_the_learned_potentials": {"cell_angstrom": [10.5, 10.5, 29.0], "elements": "O O Si O O Si O O O O Si Si O Si O O Si Si Si O Si O O O Si Si O O O O Si Si O O O O Si O O O O O Si O Si Si O Si O O O O Si O O O O O O O O Si O Si Si Si O O Si O O O O O Hf O O O O O O Hf Hf Hf Hf O Hf Hf O O O O O O O Hf O Hf O O O O O O Hf O Hf Hf O O Hf O Hf O O O O O Hf Hf Hf O O Hf O O O Hf O O O Hf Hf O O Hf O O O O Hf Hf O O O O O O O O Tc Y Y O O O O Tc", "tags": "10011100110111100111001010010100011010000001010000110001011001111111010121122121211112211111222221211221122211222122111111112222111221221211222211111111111111", "positions_angstrom": [[9.868, 2.587, 12.195], [4.109, 6.675, 7.574], [1.584, 4.051, 8.098], [10.115, 8.248, 9.952], [6.18, 6.544, 11.484], [1.501, 0.132, 11.017], [2.352, 7.379, 5.821], [8.678, 5.124, 7.715], [2.2, 1.123, 9.9], [8.832, 3.434, 9.795], [1.629, 8.667, 6.542], [7.453, 4.265, 16.272], [9.369, 8.374, 15.111], [1.19, 8.084, 9.68], [9.11, 8.652, 12.392], [1.655, 8.47, 8.168], [7.398, 9.168, 8.631], [2.342, 5.342, 10.618], [9.346, 9.286, 10.919], [3.861, 5.779, 10.429], [3.836, 0.393, 6.399], [2.869, 3.189, 7.63], [4.466, 6.84, 15.703], [0.127, 3.354, 7.933], [2.962, 4.935, 13.54], [7.943, 5.652, 6.351], [7.91, 9.407, 5.531], [0.262, 2.827, 16.117], [6.96, 10.434, 7.711], [1.476, 6.6, 10.165], [5.672, 6.67, 7.994], [6.789, 10.482, 6.09], [5.194, 10.15, 5.849], [1.956, 9.111, 10.66], [4.518, 4.796, 13.656], [5.534, 3.272, 6.756], [9.137, 7.616, 13.663], [0.074, 8.82, 6.054], [6.182, 8.06, 8.69], [6.534, 6.389, 6.663], [7.602, 4.289, 5.478], [2.514, 9.981, 6.148], [3.943, 3.288, 6.4], [5.656, 4.091, 11.325], [9.007, 8.393, 6.256], [5.684, 2.488, 11.197], [3.984, 0.674, 8.005], [2.973, 6.073, 6.568], [8.116, 2.613, 7.381], [3.692, 1.853, 5.646], [10.377, 0.083, 11.062], [1.824, 4.149, 9.691], [9.042, 3.619, 8.229], [3.614, 4.779, 5.746], [7.008, 1.477, 5.445], [4.814, 1.757, 12.399], [8.846, 6.849, 5.704], [2.13, 4.83, 12.143], [8.908, 8.361, 17.655], [8.65, 8.45, 7.855], [5.913, 5.393, 8.962], [3.803, 0.982, 9.549], [7.244, 2.088, 11.334], [8.59, 3.093, 11.368], [3.995, 0.364, 12.212], [5.451, 5.521, 10.534], [10.026, 6.302, 13.515], [8.258, 4.448, 12.194], [7.038, 2.917, 6.215], [7.953, 9.613, 10.105], [1.665, 5.462, 7.32], [4.331, 10.384, 10.691], [0.331, 6.174, 23.548], [6.438, 7.715, 17.948], [2.492, 4.762, 19.492], [7.971, 7.916, 21.54], [5.251, 0.92, 21.735], [2.552, 6.484, 14.063], [8.015, 2.664, 23.494], [6.619, 9.526, 19.902], [0.326, 2.675, 23.553], [7.824, 4.373, 19.494], [7.829, 8.048, 19.422], [2.576, 7.903, 19.459], [10.165, 9.88, 18.221], [0.324, 9.677, 23.555], [6.723, 4.415, 23.121], [5.061, 6.311, 17.703], [3.663, 9.676, 19.876], [1.856, 8.507, 15.665], [9.313, 9.523, 19.918], [5.261, 0.974, 18.481], [7.971, 4.413, 21.536], [8.015, 9.661, 23.5], [5.25, 4.42, 21.731], [1.473, 7.926, 23.126], [0.001, 0.922, 21.737], [2.089, 3.528, 16.492], [2.721, 7.932, 21.539], [3.604, 2.714, 19.823], [6.537, 2.734, 19.697], [7.971, 0.912, 21.541], [5.25, 7.923, 21.733], [3.873, 9.951, 16.248], [5.077, 2.989, 18.181], [10.498, 7.925, 21.739], [4.135, 2.671, 22.02], [6.722, 7.916, 23.124], [6.542, 9.42, 15.611], [6.906, 5.833, 16.339], [1.471, 0.925, 23.129], [8.02, 6.16, 23.494], [9.386, 2.67, 22.023], [9.254, 2.904, 19.868], [5.574, 2.668, 23.548], [2.767, 9.677, 23.499], [4.013, 6.253, 19.812], [0.896, 1.101, 18.563], [7.69, 7.774, 16.065], [2.989, 0.888, 19.058], [10.044, 2.56, 18.0], [8.521, 4.024, 17.533], [3.659, 4.57, 17.695], [7.115, 0.823, 19.444], [2.722, 4.423, 21.535], [2.772, 6.175, 23.489], [2.769, 2.678, 23.497], [9.388, 6.169, 22.022], [3.292, 7.385, 17.653], [1.149, 3.802, 18.353], [8.114, 4.114, 14.835], [9.384, 9.672, 22.026], [6.72, 0.915, 23.126], [7.556, 7.19, 14.063], [5.578, 6.169, 23.545], [4.139, 6.172, 22.017], [8.642, 6.191, 19.832], [0.0, 4.42, 21.737], [8.678, 0.909, 18.017], [1.432, 9.151, 18.475], [1.476, 4.423, 23.124], [4.134, 9.672, 22.024], [5.573, 9.668, 23.552], [2.721, 0.929, 21.542], [2.375, 0.47, 12.387], [6.201, 3.293, 16.568], [4.536, 9.85, 13.424], [4.829, 2.213, 9.838], [1.639, 5.759, 16.403], [2.106, 3.93, 14.499], [5.076, 10.253, 15.125], [10.043, 4.128, 13.699], [6.601, 5.353, 13.242], [3.224, 2.034, 17.267], [5.343, 1.384, 15.105], [1.362, 6.319, 19.66], [6.042, 4.903, 18.738], [2.646, 7.048, 15.789]]}, "structure_after_r2SCAN": {"cell_angstrom": [10.5, 10.5, 29.0], "elements": "O O Si O O Si O O O O Si Si O Si O O Si Si Si O Si O O O Si Si O O O O Si Si O O O O Si O O O O O Si O Si Si O Si O O O O Si O O O O O O O O Si O Si Si Si O O Si O O O O O Hf O O O O O O Hf Hf Hf Hf O Hf Hf O O O O O O O Hf O Hf O O O O O O Hf O Hf Hf O O Hf O Hf O O O O O Hf Hf Hf O O Hf O O O Hf O O O Hf Hf O O Hf O O O O Hf Hf O O O O O O O O Tc Y Y O O O O Tc", "tags": "10011100110111100111001010010100011010000001010000110001011001111111010121122121211112211111222221211221122211222122111111112222111221221211222211111111111111", "positions_angstrom": [[9.647, 2.814, 12.346], [4.109, 6.675, 7.574], [1.584, 4.051, 8.098], [10.056, 8.409, 9.982], [6.063, 6.765, 11.36], [1.406, 0.309, 10.918], [2.352, 7.379, 5.821], [8.678, 5.124, 7.715], [2.141, 1.253, 9.789], [8.815, 3.499, 9.815], [1.629, 8.667, 6.542], [7.118, 4.951, 16.291], [9.204, 8.696, 15.143], [1.12, 8.202, 9.676], [9.065, 8.995, 12.417], [1.655, 8.47, 8.168], [7.398, 9.168, 8.631], [2.294, 5.499, 10.554], [9.288, 9.49, 10.895], [3.783, 5.995, 10.276], [3.836, 0.393, 6.399], [2.869, 3.189, 7.63], [4.182, 7.561, 15.657], [0.127, 3.354, 7.933], [2.822, 5.414, 13.543], [7.943, 5.652, 6.351], [7.91, 9.407, 5.531], [-0.098, 3.566, 16.152], [6.96, 10.434, 7.711], [1.346, 6.71, 10.159], [5.672, 6.67, 7.994], [6.789, 10.482, 6.09], [5.194, 10.15, 5.849], [1.865, 9.272, 10.637], [4.374, 5.328, 13.765], [5.534, 3.272, 6.756], [8.95, 7.968, 13.682], [0.074, 8.82, 6.054], [6.182, 8.06, 8.69], [6.534, 6.389, 6.663], [7.602, 4.289, 5.478], [2.514, 9.981, 6.148], [3.943, 3.288, 6.4], [5.42, 4.305, 11.386], [9.007, 8.393, 6.256], [5.531, 2.713, 11.186], [3.984, 0.674, 8.005], [2.973, 6.073, 6.568], [8.116, 2.613, 7.381], [3.692, 1.853, 5.646], [10.287, 0.314, 10.935], [1.825, 4.236, 9.692], [9.042, 3.619, 8.229], [3.614, 4.779, 5.746], [7.008, 1.477, 5.445], [4.634, 2.016, 12.379], [8.846, 6.849, 5.704], [2.14, 5.107, 12.114], [8.457, 9.241, 17.604], [8.65, 8.45, 7.855], [5.913, 5.393, 8.962], [3.756, 1.104, 9.511], [7.085, 2.323, 11.337], [8.449, 3.3, 11.393], [3.817, 0.631, 12.206], [5.349, 5.674, 10.48], [9.742, 6.596, 13.531], [8.06, 4.683, 12.158], [7.038, 2.917, 6.215], [7.885, 9.708, 10.088], [1.665, 5.462, 7.32], [4.237, 10.569, 10.74], [-0.152, 7.096, 23.546], [6.055, 8.486, 17.884], [2.098, 5.635, 19.49], [7.488, 8.837, 21.538], [4.768, 1.842, 21.733], [2.363, 6.996, 13.947], [7.533, 3.585, 23.492], [6.178, 10.395, 19.846], [-0.157, 3.596, 23.552], [7.428, 5.26, 19.49], [7.383, 8.927, 19.384], [2.128, 8.757, 19.376], [9.719, 10.705, 18.198], [-0.159, 10.599, 23.553], [6.24, 5.336, 23.119], [4.65, 7.126, 17.69], [3.127, 10.555, 19.854], [1.672, 9.202, 15.333], [8.866, 10.4, 19.906], [4.854, 1.842, 18.581], [7.488, 5.334, 21.534], [7.532, 10.582, 23.498], [4.767, 5.342, 21.729], [0.99, 8.847, 23.124], [-0.482, 1.844, 21.736], [1.732, 4.298, 16.528], [2.238, 8.853, 21.537], [3.212, 3.654, 19.863], [6.17, 3.613, 19.715], [7.488, 1.834, 21.54], [4.767, 8.845, 21.731], [3.792, 10.544, 16.37], [4.705, 3.826, 18.218], [10.016, 8.846, 21.737], [3.652, 3.592, 22.018], [6.239, 8.837, 23.122], [6.433, 10.141, 15.495], [6.6, 6.516, 16.339], [0.988, 1.846, 23.127], [7.537, 7.081, 23.492], [8.904, 3.591, 22.021], [8.853, 3.787, 19.895], [5.091, 3.59, 23.546], [2.284, 10.598, 23.497], [3.593, 7.153, 19.77], [0.507, 1.877, 18.636], [7.422, 8.38, 16.004], [2.56, 1.819, 19.145], [9.671, 3.383, 18.059], [8.18, 4.818, 17.563], [3.274, 5.378, 17.68], [6.728, 1.696, 19.463], [2.239, 5.345, 21.533], [2.289, 7.097, 23.488], [2.286, 3.6, 23.495], [8.906, 7.091, 22.02], [2.848, 8.148, 17.546], [0.777, 4.607, 18.391], [7.802, 4.666, 14.884], [8.902, 10.594, 22.024], [6.237, 1.837, 23.124], [7.321, 7.702, 14.011], [5.095, 7.09, 23.543], [3.656, 7.093, 22.015], [8.21, 7.09, 19.832], [-0.482, 5.341, 21.735], [8.282, 1.789, 18.023], [0.9, 9.804, 18.293], [0.993, 5.344, 23.122], [3.651, 10.594, 22.022], [5.09, 10.59, 23.55], [2.238, 1.851, 21.54], [2.2, 0.718, 12.311], [5.867, 3.992, 16.624], [4.275, 10.243, 13.555], [4.742, 2.369, 9.804], [1.277, 6.504, 16.26], [1.91, 4.503, 14.542], [4.88, 10.87, 15.154], [9.754, 4.435, 13.782], [6.462, 5.77, 13.191], [2.842, 2.823, 17.324], [5.039, 2.012, 15.064], [0.951, 7.173, 19.659], [5.635, 5.744, 18.744], [2.364, 7.719, 15.624]]}, "run_times": ["melt and quench of 2 cells with the learned potential PET-MAD, 64 runs (158 atoms): 2,080 to 5,128 s each on 4 vCPUs (AMD EPYC, Intel Xeon).", "r²SCAN relaxation, 128 runs (158 atoms): 125 to 677 s each on 16 vCPUs (AMD EPYC, Intel Xeon).", "HSE06 single point, 3 runs (158 atoms): 720 to 1,061 s each on 16 vCPUs (AMD EPYC)."]}